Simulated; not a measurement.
{"formula": "Tl2Pb2TeO6", "space_group": "C2/m", "property": "relaxed structure and formation energy", "method": {"name": "r²SCAN", "program": "dft", "known_error": "On oxides and halides in our tests, it missed measured formation enthalpies by 0.07 eV per atom and volumes by 1% on average. Its competing phases and elements may have used any of our builds. Put on one zero, their energies agreed within 0.13 meV per atom in nine of ten, but about one magnetic run in fifty ended in another state."}, "notes": ["A learned potential took the relaxation's first steps, and DFT finished it. No distortion of lower symmetry was looked for, except any that an order of spins or orbitals brings, so the crystal may be unstable against one.", "The values with spin–orbit coupling rest on a further run, with no atom moved. All the others leave it out. In our tests on four compounds of Pb, formation energies lay 0.12 eV per atom below measured enthalpies on average without the coupling, and 0.03 below with it.", "The hull is built from a list of measured and predicted phases of these elements, in the same method. Most of those were relaxed by a learned potential and then loosely by DFT, which in a few left the potential's cell as it was.", "Without spin–orbit coupling, which lowers free atoms of Tl, Pb, Bi and Po, the cohesive energy is too high.", "A label such as O1 counts that element's sites, in the structure's order.", "The formation energy is relative to hcp Tl, fcc Pb, trigonal Te and O₂ molecules.", "Our list of phases has no other structure of this formula, so none was compared.", "The gap in r²SCAN is typically 20 to 30% too narrow, by our tests.", "With spin–orbit coupling a gap in r²SCAN is usually too narrow, so it needn't be nearer the real one than the gap without."], "values": {"formation_energy_eV_per_atom": -1.05, "energy_above_hull_meV_per_atom": 76, "cohesive_energy_eV_per_atom": 3.7, "band_gap_eV": 2.07, "gap_is_direct": true, "least_direct_gap_eV": 2.07, "density_g_per_cm3": 8.2, "volume_Å3_per_atom": 19.28, "magnetic_order": "none", "formation_energy_with_spin_orbit_eV_per_atom": -0.964, "band_gap_with_spin_orbit_eV": 1.91, "least_direct_gap_with_spin_orbit_eV": 1.91, "dimensions_of_bonding": 3, "is_polar": false, "nearest_neighbours_Å": {"Te–O": 1.95, "Pb–O": 2.37, "Tl–O": 2.55}, "neighbours": {"Tl": "4 O (2 at 2.55 and 2 at 2.81 Å) [TlO₄, all to one side, with angles of 62, 90, 107 and 165°; 2 more O at 3.31 Å]", "Pb": "6 O (2 at 2.37, 2 at 2.57 and 2 at 2.99 Å)", "Te": "6 O at 1.95 Å [TeO₆ octahedron, angles 87 to 93°]", "O1": "1 Te at 1.95 Å, 2 Tl at 2.55 Å and 2 Pb at 2.99 Å", "O2": "1 Te at 1.95 Å, 2 Pb at 2.37 and 2.57 Å and 1 Tl at 2.81 Å"}, "shortest_distances_of_other_pairs_Å": {"Pb–Pb": 3.35, "Tl–Pb": 3.58, "Tl–Tl": 3.59}, "lowest_mixture_of_other_formulas": [{"formula": "Tl6TeO6", "space_group": "R-3", "share_of_atoms": 0.394, "formation_energy_eV_per_atom": -0.919, "structure_is_from": "the Materials Project"}, {"formula": "Pb2TeO5", "space_group": "C2/c", "share_of_atoms": 0.323, "formation_energy_eV_per_atom": -1.255, "structure_is_from": "the Materials Project"}, {"formula": "Pb5TeO8", "space_group": "P2_1/c", "share_of_atoms": 0.283, "formation_energy_eV_per_atom": -1.269, "structure_is_from": "the Materials Project"}], "energy_above_that_mixture_meV_per_atom": 76}, "structure": {"cell": {"a": 6.719, "b": 10.095, "c": 6.424, "beta": 103.22}, "sites": [["Tl", "4g", 0, 0.1779, 0], ["Pb", "4h", 0, 0.334, 0.5], ["Te", "2c", 0, 0, 0.5], ["O", "4i", 0.1482, 0, 0.2729], ["O", "8j", 0.1768, 0.1409, 0.6476]], "relaxed_in": "r²SCAN", "before_relaxation": {"source": "a calculated one from the Alexandria database", "space_group": "C2/m", "cell": {"a": 6.709, "b": 10.244, "c": 6.599, "beta": 103.61}, "sites": [["Tl", "4g", 0, 0.175, 0], ["Pb", "4h", 0, 0.3346, 0.5], ["Te", "2c", 0, 0, 0.5], ["O", "4i", 0.1582, 0, 0.2826], ["O", "8j", 0.1781, 0.1405, 0.6517]]}}, "notes_on_the_results": {"notes": ["Through its 4 O, Tl shares edges with 1 Tl and 2 Te, and corners with 8 Pb. Through its 6 O, Pb shares edges with 3 Pb and 3 Te, and corners with 8 Tl. Through its 6 O, Te shares edges with 4 Tl and 6 Pb.", "No moments survive from a start with parallel spins.", "The band gap is direct, at Γ."]}, "run_times": {"relaxation_and_ground_state": ["The learned potential PET-MAD, first guess at the structure, which DFT may not use (11 atoms): 14 s on 4 vCPUs (AMD EPYC).", "r²SCAN single point, 2 runs (11 atoms): 11 s (24 k-points) and 14 s (45 k-points, spin-polarised) on 4 vCPUs (Intel Xeon).", "r²SCAN relaxation (11 atoms, 45 k-points, 8 steps): 14 s on 4 vCPUs (Intel Xeon).", "r²SCAN relaxation (11 atoms, 192 k-points, 2 steps): 10 s on 16 vCPUs (Intel Xeon).", "r²SCAN single point with band energies (11 atoms, 45 k-points, bands at 100 k-points): 11 s on 16 vCPUs (Intel Xeon).", "r²SCAN single point with band energies (11 atoms, 45 k-points, bands at 11 k-points): 6 s on 4 vCPUs (Intel Xeon).", "r²SCAN+SOC single point with band energies, 2 runs (11 atoms, 24 k-points): 8 s (bands at 10 k-points) and 9 s (with a search for the band edges over many further k-points) on 16 vCPUs (Intel Xeon).", "Together these used 14 vCPU-minutes."]}}